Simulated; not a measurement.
{"formula": "KGdSe4", "space_group": "P4/nbm", "property": "relaxed structure and formation energy", "method": {"name": "r²SCAN+rVV10", "program": "dft"}, "notes": ["A learned potential took the relaxation's first steps, and DFT finished it. No distortion of lower symmetry was looked for, except any that an order of spins or orbitals brings, so the crystal may be unstable against one.", "The hull is built from a list of measured and predicted phases of these elements, in the same method. Most of those were relaxed by a learned potential and then loosely by DFT, which in a few left the potential's cell as it was.", "The formation energy is relative to bcc K, ferromagnetic hcp Gd and trigonal Se.", "Our list of phases has no other structure of this formula, so none was compared.", "r²SCAN+rVV10 can choose the wrong magnetic order, or give one to a crystal that really has none."], "caution": "Some of these results are doubtful; see the notes after them.", "values": {"formation_energy_eV_per_atom": -1.356, "energy_above_hull_meV_per_atom": 0, "cohesive_energy_eV_per_atom": 4.03, "band_gap_eV": 0.85, "gap_is_direct": false, "least_direct_gap_eV": 1.69, "density_g_per_cm3": 5.3, "volume_Å3_per_atom": 26.76, "magnetic_order": "antiferromagnetic", "kind_of_order_is_decided_in_this_method": true, "net_moment_μB_per_formula_unit": 0.0, "dimensions_of_bonding": 3, "is_polar": false, "nearest_neighbours_Å": {"Se–Se": 2.4, "Gd–Se": 2.99, "K–Se": 3.39}, "neighbours": {"K": "8 Se at 3.39 Å", "Gd": "8 Se at 2.99 Å [GdSe₈ square antiprism]", "Se": "1 Se at 2.40 Å, 2 Gd at 2.99 Å and 2 K at 3.39 Å"}, "lowest_mixture_of_other_formulas": [{"formula": "KGdSe2", "space_group": "R-3m", "share_of_atoms": 0.667, "formation_energy_eV_per_atom": -2.023, "structure_is_by_analogy": true}, {"formula": "Se", "share_of_atoms": 0.333}], "energy_above_that_mixture_meV_per_atom": -7}, "structure": {"origin_choice": 2, "cell": {"a": 6.265, "c": 8.181}, "sites": [["K", "2a", 0.25, 0.25, 0], ["Gd", "2b", 0.25, 0.25, 0.5], ["Se", "8m", 0.1147, 0.8853, 0.2876]], "relaxed_in": "r²SCAN+rVV10", "before_relaxation": {"source": "a calculated one, made by putting other elements into a structure from the Materials Project or the Crystallography Open Database and relaxing it with the learned potential PET-OMat", "space_group": "P4/nbm", "origin_choice": 2, "cell": {"a": 6.297, "c": 8.448}, "sites": [["K", "2a", 0.25, 0.25, 0], ["Gd", "2b", 0.25, 0.25, 0.5], ["Se", "8m", 0.1131, 0.8869, 0.2913]]}}, "notes_on_the_results": {"notes": ["Through its 8 Se, Gd shares edges with 4 Gd. That count leaves out K.", "The relaxed crystal is itself among the listed phases, one built by analogy with a form of KCeSe₄.", "The band gap is indirect, from Γ to a point near k = (0.28, 0.28, 0.01). The least direct gap lies at Γ. Here k is in the reciprocal axes of the conventional cell.", "At its size, the gap in r²SCAN+rVV10 is typically 20 to 40% too narrow, by our tests, and can be under half the real one."], "on_the_method": {"known_error": "On compounds with a large volume per atom in our tests, it missed measured formation enthalpies by 0.06 eV per atom and volumes by 1.7% on average. Its competing phases and elements may have used any of our builds. Put on one zero, their energies agreed within 0.13 meV per atom in nine of ten, but about one magnetic run in fifty ended in another state."}}, "run_times": {"relaxation_and_ground_state": ["r²SCAN+rVV10 single point, 5 runs (12 atoms, spin-polarised): from 21 s (64 k-points, light settings) to 71 s (108 k-points) on 4 vCPUs (Intel Xeon), summing to 3.0 min.", "r²SCAN+rVV10 single point, 7 runs (spin-polarised): from 6 s to 20 s (both of those: 24 atoms, 32 k-points, light settings) on 16 vCPUs, summing to 83 s.", "r²SCAN+rVV10 relaxation (12 atoms, 64 k-points, spin-polarised, 6 steps): 23 s on 16 vCPUs (Intel Xeon).", "r²SCAN+rVV10 single point with band energies, 3 runs (12 atoms, 108 k-points, spin-polarised): from 9 s (bands at 11 k-points) to 43 s (bands at 62 k-points) on 16 vCPUs, summing to 63 s.", "Together these used 57 vCPU-minutes."]}}